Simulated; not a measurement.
{"formula": "Rb2NaAgSe2", "space_group": "Ibam", "property": "Bader charges", "method": {"name": "r²SCAN+rVV10, with Bader's analysis of the density", "program": "our DFT code", "known_error": "In our tests on over 100 crystals, our DFT code's and VASP's mean charges of an element differed by 0.01 e in the median, and by about 0.3 e at most, in perchlorates, where our DFT code's match a calculation with all the electrons."}, "notes": ["A Bader charge is not an oxidation state: in a salt it's usually smaller, and in an alloy it also counts how the atoms share the space.", "Our own script averages the atoms' charges, and gives any maximum of the density on a bond between two like atoms of a non-metal or metalloid to those atoms.", "The remaining notes are on the crystal's structure and ground state.", "r²SCAN+rVV10 puts Cu's and Ag's filled d levels too high, so such a compound's gap is typically 0.6 to 1.1 eV too narrow, and can close."], "values": {"mean_charges_e": {"Rb": 0.76, "Na": 0.82, "Ag": 0.2, "Se": -1.27}, "mean_basin_volumes_Å3": {"Rb": 29.5, "Na": 9.6, "Ag": 22.1, "Se": 40.8}}, "structure": {"cell": {"a": 6.673, "b": 15.523, "c": 6.655}, "sites": [["Rb", "8j", 0.2441, 0.3284, 0], ["Na", "4a", 0, 0, 0.25], ["Ag", "4b", 0.5, 0, 0.25], ["Se", "8j", 0.2412, 0.6025, 0]], "relaxed_in": "r²SCAN+rVV10", "starting_structure": "a calculated one from the Alexandria database"}, "ground_state": {"method": "r²SCAN+rVV10", "program": "our DFT code", "energy_above_hull_meV_per_atom": 13, "magnetic_order": "none"}, "run_times": {"this_property": ["Our DFT code, r²SCAN+rVV10 single point with Bader charges (12 atoms, 120 k-points): 64 s on 4 vCPUs (Intel Xeon)."]}}